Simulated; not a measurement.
{"material": "amorphous Al₇₀Si₃₀ oxynitride with 39% N", "nominal_atomic_percent": {"Al": 29.4, "N": 22.62, "O": 35.38, "Si": 12.6}, "how_its_cells_were_made": "The learned potential PET-MAD-S 1.6 cooled 6 melts of about 100 atoms (starting temperature 3800 to 4200 K) at 83 to 91 K/ps, with its pressure corrected to DFT's, to 45% of their starting temperature, and then to 300 K in a few ps. VASP, in r²SCAN+rVV10 without spin, then relaxed each glass's atoms and volume at 0 K. Springs kept the hot anions from pairing. So fast a quench leaves more disorder than a real glass has, and the composition may really crystallise or unmix.", "cell": "Number 6 of 6. One cell's values scatter about the glass's.", "atoms_in_the_cell": {"Al": 29, "N": 23, "O": 35, "Si": 13}, "structure": {"method": "A learned potential's quench, last relaxed in r²SCAN+rVV10 by our DFT code.", "cubic_cell_side_angstrom": 10.253, "positions_angstrom": {"Al": [[8.51, 7.81, 0.79], [7.88, 4.55, 7.26], [0.93, 7.24, 6.2], [8.49, 8.2, 5.82], [4.06, 0.47, 10.03], [9.01, 5.75, 4.86], [3.39, 4.56, 2.29], [5.72, 2.34, 8.45], [0.02, 8.07, 8.63], [10.16, 2.95, 5.99], [2.84, 9.12, 2.45], [4.95, 5.3, 7.65], [2.53, 2.0, 4.4], [3.05, 6.17, 9.65], [8.85, 5.07, 1.82], [2.79, 3.23, 9.16], [1.15, 6.84, 1.27], [2.88, 1.03, 7.59], [7.19, 0.39, 4.29], [2.16, 6.63, 4.08], [2.64, 1.57, 1.72], [8.1, 3.35, 9.68], [5.18, 2.9, 5.57], [0.07, 1.32, 8.58], [9.84, 0.29, 0.78], [7.7, 1.25, 6.82], [3.13, 9.54, 5.31], [5.85, 4.95, 10.2], [7.43, 3.28, 3.99]], "N": [[0.79, 2.32, 4.59], [1.4, 7.9, 2.85], [6.67, 5.43, 8.47], [10.22, 9.98, 4.31], [6.36, 2.83, 10.08], [6.74, 7.76, 1.14], [2.56, 7.76, 5.53], [6.33, 8.14, 8.28], [9.3, 9.17, 1.78], [10.12, 8.67, 6.71], [5.0, 6.24, 6.04], [0.56, 1.38, 2.03], [2.59, 10.11, 0.93], [9.6, 1.25, 6.82], [4.54, 9.14, 6.41], [8.19, 6.47, 6.51], [0.3, 9.91, 9.4], [7.4, 9.68, 5.97], [4.0, 1.84, 8.78], [3.54, 5.52, 3.79], [8.72, 7.46, 9.25], [9.5, 2.09, 10.1], [1.64, 7.64, 9.93]], "O": [[8.63, 3.93, 5.68], [1.71, 4.74, 9.14], [6.54, 2.47, 2.65], [0.58, 6.07, 4.89], [6.5, 9.47, 3.28], [2.0, 2.75, 0.49], [4.79, 6.7, 10.19], [5.3, 3.58, 7.13], [6.27, 0.69, 7.79], [4.31, 8.28, 2.55], [1.89, 0.21, 6.26], [4.94, 4.23, 1.47], [4.11, 4.59, 9.2], [10.24, 4.07, 1.66], [6.66, 1.89, 5.3], [6.1, 6.76, 3.6], [2.9, 9.79, 8.66], [9.28, 4.47, 8.53], [0.88, 4.15, 6.73], [2.46, 5.62, 1.19], [4.43, 1.57, 1.25], [7.68, 4.75, 0.6], [3.55, 6.71, 7.95], [1.58, 2.11, 8.19], [9.65, 6.58, 1.51], [9.0, 7.63, 4.16], [8.32, 4.82, 3.46], [2.98, 2.87, 2.93], [5.21, 9.52, 10.17], [7.6, 2.78, 7.86], [0.62, 6.51, 7.74], [3.7, 1.97, 5.7], [2.9, 0.19, 3.76], [5.83, 4.2, 4.52], [8.53, 1.64, 3.8]], "Si": [[10.15, 1.32, 3.61], [0.24, 10.19, 6.01], [3.97, 7.47, 6.55], [7.55, 6.91, 8.16], [5.1, 5.75, 4.44], [1.88, 9.32, 9.84], [5.64, 2.68, 1.34], [6.07, 9.41, 7.13], [0.53, 4.93, 8.07], [5.93, 8.1, 2.62], [10.02, 8.62, 3.21], [0.4, 2.73, 0.97], [5.75, 8.05, 10.0]]}}, "density": {"method": "The volume that VASP's r²SCAN+rVV10 gave after the learned potential's quench.", "known_error": "It was 4% from the measured density (root mean square) in 45 oxide glasses and dense films.", "g_per_cm3": 3.13}, "thermal_conductivity": {"method": "Calculated by the harmonic theory of Allen and Feldman, in r²SCAN+rVV10 without spin, by our plane-wave PAW DFT code. That relaxed the cell's atoms again at its volume, to 0.003 eV/Å, and found its force constants by perturbation theory, at 500 eV and Γ. They were interpolated to 4×4×4 wavevectors, with the long-ranged forces of the Born charges. A mode's diffusivity sums its couplings to the others by the heat flux, and we gave that sum's delta function a Gaussian's standard deviation of 1.6 meV, which is four spacings of the lower half of the modes. The modes have Bose–Einstein statistics, and the structure is frozen at every temperature. Anharmonicity, the long free paths of sound waves, any electrons' heat and a film's interfaces are left out.", "known_error": "It usually reads low, and it failed its check on films. For about 55 bulk oxide glasses at room temperature, it gave a median 0.8 of the measured value, and 0.65 to 1.1 for eight in ten. About a quarter of those were measured as diffusivities, which we multiplied by our own heat capacities. For 19 oxide and nitride films the median was 0.8 too, but that range was 0.5 to 1.6, and it predicted the changes between one laboratory's films no better than assuming none. In–Zn and In–Ga–Zn oxides read 0.45 to 0.75, and no oxide of Hf or Zr could be checked. Other temperatures are nearly unchecked, and the cold values can be much lower still, as Si₃N₄'s was at 100 K.", "cautions": ["Some of these results are doubtful; see the notes after them."], "at_300_k_w_per_m_k": 1.47, "along_x_y_and_z_at_300_k_w_per_m_k": [1.41, 1.52, 1.48], "by_temperature_w_per_m_k": {"100 K": 0.536, "150 K": 0.873, "200 K": 1.13, "250 K": 1.33, "300 K": 1.47, "400 K": 1.65, "500 K": 1.76, "600 K": 1.83}, "notes_on_the_results": {"cautions": ["In this cell, halving or doubling the Gaussian changes the value at 100 K by 17%."]}}, "dielectric_response": {"method": "Perturbation theory in r²SCAN+rVV10 by our DFT code, on a shifted 2×2×2 mesh, with the ions' part from the harmonic modes at Γ. One soft mode can dominate that part in a cell.", "known_error": "These weren't themselves checked against measurements. In 356 oxide cells both constants were a median 2% above those of a method in VASP, whose static constant erred by about 25% against measured oxides. That one was 1.6 to 1.8 times too high for five of nine films with much La or Zr, and only 0.4 to 0.6 of the four highest measured constants, those of Nb₂O₅, SrTa₂O₆, LaLuO₃ and a bismuth borate.", "electronic_dielectric_constant": 3.31, "static_dielectric_constant": 8.49, "mean_born_charges_e": {"Al": 2.8, "N": -2.29, "O": -1.98, "Si": 3.13}}, "run_times": ["r²SCAN+rVV10 relaxation, perturbation theory with a field and Allen–Feldman sums in our DFT code (100 atoms): 362 s on 16 vCPUs (AMD EPYC)."]}